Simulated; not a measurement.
{"formula": "Ta3Co5B2", "space_group": "P4/mbm", "property": "Bader charges", "method": {"name": "r²SCAN, with Bader's analysis of the density", "program": "our DFT code", "known_error": "In our tests on over 100 crystals, our DFT code's and VASP's mean charges of an element differed by 0.01 e in the median, and by about 0.3 e at most, in perchlorates, where our DFT code's match a calculation with all the electrons."}, "notes": ["Sites are numbered by element in the order of the structure's list, and are given only where an element's atoms differ by 0.05 e or more.", "A Bader charge is not an oxidation state: in a salt it's usually smaller, and in an alloy it also counts how the atoms share the space.", "Our own script averages the atoms' charges, and gives any maximum of the density on a bond between two like atoms of a non-metal or metalloid to those atoms.", "Electrons between the atoms, as in an electride, count as an atom's unless the density has a maximum there.", "The values leave out spin–orbit coupling.", "The remaining notes are on the crystal's structure and ground state.", "r²SCAN puts the magnetic metals Cr, Fe and Co too low in energy beside many of their compounds, so one that has been made can seem unstable, most of all where that element is among its competing phases.", "r²SCAN can give a metal moments that are too large, or that the real one lacks, and can choose the wrong order."], "caution": "The crystal's structure or ground state is in some doubt; see the notes after the results.", "values": {"mean_charges_e": {"Ta": 1.23, "Co": -0.48, "B": -0.65}, "charges_of_unlike_sites_e": {"Ta1": 1.09, "Ta2": 1.3, "Co1": -0.29, "Co2": -0.53}, "mean_basin_volumes_Å3": {"Ta": 13.3, "Co": 11.7, "B": 8.3}}, "structure": {"cell": {"a": 8.777, "c": 2.987}, "sites": [["Ta", "2a", 0, 0, 0], ["Ta", "4g", 0.1758, 0.6758, 0], ["Co", "2c", 0, 0.5, 0.5], ["Co", "8j", 0.0682, 0.2226, 0.5], ["B", "4g", 0.3819, 0.8819, 0]], "relaxed_in": "r²SCAN", "starting_structure": "a calculated one from the Materials Project"}, "ground_state": {"method": "r²SCAN", "program": "our DFT code", "energy_above_hull_meV_per_atom": 39, "magnetic_order": "antiferromagnetic"}, "notes_on_the_results": {"notes": ["The remaining notes are on the crystal's structure and ground state.", "In its magnetic order, a distortion shifts atoms by up to 0.03 Å, which is averaged out in the structure that is given."]}, "run_times": {"this_property": ["Our DFT code, r²SCAN single point with Bader charges (80 atoms, 96 k-points, spin-polarised): 7.0 min on 16 vCPUs (AMD EPYC)."]}}